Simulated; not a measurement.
{"formula": "PdBe5", "space_group": "F-43m", "property": "surface energy and work function", "of": {"face": "(1 0 0)", "termination": "half a plane of Be, with 2 Be at 0.75 Å beneath it as cut"}, "method": {"name": "r²SCAN on a slab", "program": "dft", "known_error": "In our r²SCAN tests, work functions were 0.2 eV too low on average and up to 0.7 (37 faces of 16 crystals), and five elements' mean surface energies within 21% of measurement; compounds' are untested."}, "notes": ["The surface stress is rough: in our test on one face of a metal, it went from 0.8 to 1.9 N/m with the mesh and the thickness.", "The cut leaves half of one plane on each side, and a face that ends in a whole plane can have very different values.", "The cut breaks 56.0 Be–Be (2.12 to 2.48 Å) and 33.6 Pd–Be (2.48 to 2.59 Å) bonds per nm², for the two new faces together.", "The slab is bare and stoichiometric. A learned potential (PET-OMat) chose its cut and starting positions, from which r²SCAN relaxed it. A reconstruction may have been missed, and no other thickness was tried."], "structure": {"cell": {"a": 5.975}, "sites": [["Pd", "4a", 0, 0, 0], ["Be", "4c", 0.25, 0.25, 0.25], ["Be", "16e", 0.6248, 0.6248, 0.6248]], "relaxed_in": "r²SCAN", "starting_structure": "a calculated one from the Materials Project", "slab": {"atoms": 60, "thickness_A": 14.9, "surface_cell": {"a": 5.98, "b": 5.98, "gamma": 90.0}}}, "values": {"surface_energy_J_per_m2": 2.51, "work_function_eV": 4.83, "tensile_surface_stress_averaged_over_directions_N_per_m": 0.4, "outer_atoms_move_out_from_slab_middle_A": {"Be": -0.44}}, "ground_state": {"method": "r²SCAN", "program": "dft", "energy_above_hull_meV_per_atom": 0, "magnetic_order": "none"}, "notes_on_the_results": {"notes": ["Another cut of this face gives 2.5 J/m², as the mean of its two sides."]}, "run_times": {"this_property": ["The learned potential PET-OMat, first guess at the structure, which DFT may not use (6 atoms): 11 s on 4 vCPUs (Intel Xeon).", "The learned potential PET-OMat, screening and relaxations of candidate slabs, 3 runs (at most 112 atoms): from 39 s (1 face) to 1.8 min (7 faces) on 16 vCPUs, summing to 3.4 min.", "r²SCAN relaxation in a fixed cell, 5 runs (cell with vacuum): from 14 s (30 atoms, 81 k-points, 5 steps) to 39 s (60 atoms, 49 k-points, 5 steps) on 16 vCPUs (AMD EPYC), summing to 2.0 min.", "r²SCAN single point, 6 runs: from 10 s (30 atoms, 169 k-points, cell with vacuum) to 45 s (60 atoms, 100 k-points, cell with vacuum) on 16 vCPUs (AMD EPYC), summing to 2.5 min.", "r²SCAN single point, 3 runs (6 atoms): from 34 s (3,211 k-points) to 79 s (4,030 k-points) on 4 vCPUs (AMD EPYC), summing to 2.5 min.", "Together these used 2.3 vCPU-hours.", "These runs were for 5 cuts of its faces together."]}}